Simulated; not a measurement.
{"material": "amorphous Hf₈₃La₁₂Al₅ oxide", "family": "amorphous high-κ oxides", "design": {"base": "Hf", "second": "La", "second_percent": 12, "third": "Al", "third_percent": 5, "fourth": null, "fourth_percent": 0, "nitrogen": 0}, "nominal_atomic_percent": {"Al": 1.72, "Hf": 28.47, "La": 4.12, "O": 65.69}, "method": "One cell of this glass, which learned potentials quenched from the melt and DFT then relaxed. One cell's values scatter about the glass's. Springs kept the hot anions from pairing. So fast a quench leaves more disorder than a real glass has, and the composition may really crystallise or unmix. VASP then calculated the cells in r²SCAN+rVV10 at one k-point, without spin. A cell counts as relaxed if no force is over 0.15 eV/Å. A learned potential proposes how the ions follow a strain or a field, and directions in which it slides are pinned. That can leave one cell's modulus a fifth too high. The moduli are Voigt's averages, an upper bound. Neighbours are counted within 1.32 times the cation's usual distance to its three nearest anions, and their means are over the cations. The mean bond length averages each kind of bond's median. The formation energy is from the elements' crystals and molecules, whose runs had their own cutoff and k-meshes, with no correction. The electrons' responses are plain r²SCAN's. The spectrum is of independent electrons on a finer mesh, with the empty bands raised by HSE06's shift. Tauc's line is fitted where α is 30,000 to 200,000 per cm, and no gap is given where it ends well below the cells' lowest transitions. The index is at 633 nm, from ε∞ in a finite field, with that spectrum's dispersion.", "check_against_measurements": {"summary": "Against measurements on dense films and bulk glasses of oxides and oxynitrides, this method's mean error, and its root-mean-square error in a change, were: density 1% low and 5% (45 cases); Young's modulus 18% low and 21% (29 cases); index 1% high and 3% (34 cases); dielectric constant κ 3% low and 37% (76 cases); Tauc gap 13% low and 23% (31 cases, and 1 with no value). Over amorphous materials of all sorts, they were 1% high and 2% for 50 bond lengths, and 1% high and 13% for 53 coordination numbers. No formation energy or thermal conductivity was compared.", "properties": {"density": {"bar": "met", "least_change_taken_as_resolved": "12%"}, "Young's modulus": {"bar": "missed, with an error in a change of 21% (23% among films), against a bar of 11% and 64% for predicting no change", "least_change_taken_as_resolved": "26%"}, "refractive index": {"bar": "missed, with an error in a change of 4.1% among films, against a bar of 3.5% and 19% for predicting no change", "least_change_taken_as_resolved": "7%"}, "dielectric constant κ": {"bar": "missed, with an error in a change of 37% (45% among films), against a bar of 15% and 90% for predicting no change", "least_change_taken_as_resolved": "57%"}, "Tauc gap": {"bar": "missed, with an error in a change of 23%, against a bar of 9% and 39% for predicting no change", "least_change_taken_as_resolved": "26%"}, "mean bond length": {"bar": "missed, with an error in a change of 2.7% among films, against a bar of 2% and 22% for predicting no change", "least_change_taken_as_resolved": "4%"}, "mean coordination number": {"bar": "missed, with an error in a change of 13% (15% among films), against a bar of 10% and 69% for predicting no change", "least_change_taken_as_resolved": "17%"}}}, "atoms_in_the_cell": {"Al": 2, "Hf": 28, "La": 4, "O": 65}, "density_g_per_cm3": 8.521, "youngs_modulus_gpa": 120.714, "mean_coordination": 6.147, "mean_bond_length_angstrom": 2.137, "formation_energy_ev_per_atom": -3.726, "static_dielectric_constant": 16.656, "refractive_index": 2.036, "tauc_gap_ev": 5.712, "bulk_modulus_gpa": 123.775, "shear_modulus_gpa": 45.128, "electronic_dielectric_constant": 4.034, "hse06_gap_between_levels_at_gamma_ev": 5.573, "failures": [], "structure_from_the_learned_potential": {"cubic_cell_side_angstrom": 10.915, "positions_angstrom": {"Al": [[3.558, 9.051, 0.021], [7.213, 8.244, 2.78]], "Hf": [[0.77, 4.743, 4.225], [10.602, 4.514, 0.978], [10.327, 9.755, 2.216], [3.461, 4.771, 7.152], [6.98, 0.582, 4.054], [1.221, 3.577, 9.15], [1.413, 6.95, 9.133], [9.725, 1.343, 0.052], [4.355, 5.039, 10.82], [5.425, 2.487, 1.725], [6.49, 3.525, 6.233], [1.412, 10.732, 8.651], [9.015, 5.256, 8.645], [6.883, 10.506, 0.336], [6.286, 7.949, 9.329], [3.848, 2.201, 4.583], [4.37, 9.801, 3.179], [7.615, 5.611, 0.708], [6.352, 7.949, 5.579], [6.567, 2.67, 9.214], [2.073, 7.167, 1.803], [2.757, 7.479, 5.651], [3.72, 1.349, 10.322], [8.784, 3.15, 3.153], [8.648, 5.701, 5.02], [1.858, 10.542, 5.455], [1.523, 1.886, 2.387], [10.016, 8.638, 5.161]], "La": [[4.896, 5.617, 3.527], [4.923, 10.734, 7.063], [9.729, 1.679, 6.722], [9.408, 8.854, 8.486]], "O": [[3.232, 9.109, 1.739], [7.53, 4.316, 9.808], [0.744, 8.854, 9.17], [4.523, 3.935, 5.541], [0.976, 5.318, 10.366], [2.734, 9.876, 7.41], [7.534, 2.277, 7.498], [0.776, 0.595, 6.825], [9.438, 10.003, 6.494], [5.743, 8.44, 7.502], [5.706, 6.277, 10.285], [3.284, 1.056, 6.059], [8.344, 7.591, 6.058], [5.27, 9.125, 10.666], [2.762, 7.508, 10.639], [6.057, 4.538, 1.454], [7.996, 4.964, 6.825], [2.775, 7.264, 3.626], [2.452, 0.541, 3.597], [4.958, 0.861, 3.339], [8.739, 1.454, 4.472], [9.922, 3.987, 4.934], [2.015, 3.066, 4.106], [7.968, 7.015, 8.937], [2.128, 1.736, 9.152], [6.444, 9.927, 5.234], [9.423, 5.644, 10.727], [8.862, 5.115, 2.382], [10.359, 0.495, 9.225], [4.399, 3.423, 3.037], [0.166, 10.102, 4.069], [5.48, 8.155, 3.504], [5.382, 3.944, 7.9], [4.995, 3.083, 10.639], [7.362, 7.508, 1.201], [7.637, 1.34, 10.385], [3.017, 2.178, 1.143], [0.211, 0.603, 1.512], [6.629, 10.017, 2.412], [7.485, 9.568, 9.568], [2.244, 5.514, 5.411], [0.423, 8.293, 1.503], [9.054, 2.997, 1.055], [4.745, 6.696, 5.747], [3.603, 9.385, 5.002], [10.227, 3.583, 8.452], [7.212, 6.739, 4.009], [7.308, 4.103, 4.418], [10.883, 3.219, 2.742], [2.731, 6.72, 7.641], [5.143, 1.154, 8.904], [1.058, 8.573, 5.866], [10.448, 6.564, 4.692], [3.132, 4.65, 9.27], [8.9, 10.518, 0.923], [3.544, 5.729, 1.531], [0.434, 2.809, 0.048], [8.848, 8.877, 3.403], [10.549, 6.558, 8.232], [2.851, 10.441, 10.183], [1.889, 3.672, 7.25], [5.94, 1.711, 5.435], [0.895, 5.55, 2.342], [5.197, 0.667, 0.716], [7.179, 1.972, 2.508]]}}, "structure_relaxed_by_dft": {"cubic_cell_side_angstrom": 10.901, "positions_angstrom": {"Al": [[3.548, 9.039, 0.024], [7.197, 8.229, 2.774]], "Hf": [[0.769, 4.743, 4.236], [10.591, 4.522, 0.994], [10.31, 9.739, 2.204], [3.462, 4.774, 7.152], [6.972, 0.58, 4.043], [1.226, 3.578, 9.157], [1.414, 6.942, 9.125], [9.716, 1.338, 0.062], [4.364, 5.026, 10.818], [5.409, 2.475, 1.718], [6.476, 3.525, 6.221], [1.41, 10.722, 8.634], [8.999, 5.238, 8.636], [6.871, 10.487, 0.337], [6.279, 7.942, 9.307], [3.84, 2.208, 4.575], [4.375, 9.804, 3.164], [7.601, 5.611, 0.693], [6.343, 7.938, 5.567], [6.56, 2.662, 9.202], [2.075, 7.154, 1.808], [2.761, 7.482, 5.659], [3.719, 1.342, 10.305], [8.763, 3.145, 3.143], [8.636, 5.692, 5.002], [1.856, 10.525, 5.428], [1.517, 1.911, 2.364], [10.007, 8.628, 5.138]], "La": [[4.885, 5.611, 3.528], [4.92, 10.724, 7.04], [9.723, 1.691, 6.706], [9.397, 8.827, 8.459]], "O": [[3.236, 9.081, 1.74], [7.51, 4.314, 9.805], [0.746, 8.84, 9.142], [4.509, 3.928, 5.544], [0.983, 5.317, 10.374], [2.734, 9.852, 7.388], [7.523, 2.271, 7.48], [0.775, 0.586, 6.804], [9.421, 9.988, 6.478], [5.742, 8.443, 7.48], [5.701, 6.278, 10.278], [3.268, 1.054, 6.043], [8.339, 7.572, 6.038], [5.257, 9.113, 10.642], [2.756, 7.498, 10.624], [6.042, 4.529, 1.433], [7.98, 4.953, 6.815], [2.757, 7.255, 3.634], [2.448, 0.554, 3.57], [4.955, 0.872, 3.332], [8.738, 1.448, 4.464], [9.905, 3.976, 4.942], [2.016, 3.073, 4.082], [7.948, 6.987, 8.921], [2.122, 1.735, 9.146], [6.433, 9.917, 5.222], [9.41, 5.63, 10.711], [8.846, 5.109, 2.377], [10.355, 0.484, 9.224], [4.416, 3.424, 3.049], [0.178, 10.079, 4.048], [5.467, 8.145, 3.513], [5.377, 3.939, 7.897], [4.997, 3.066, 10.613], [7.358, 7.524, 1.18], [7.622, 1.343, 10.388], [3.05, 2.193, 1.152], [0.204, 0.605, 1.526], [6.597, 10.003, 2.414], [7.489, 9.548, 9.562], [2.248, 5.512, 5.414], [0.414, 8.269, 1.485], [9.046, 2.998, 1.048], [4.743, 6.67, 5.756], [3.603, 9.376, 4.989], [10.206, 3.555, 8.471], [7.205, 6.732, 3.979], [7.29, 4.104, 4.401], [10.857, 3.223, 2.748], [2.731, 6.715, 7.641], [5.148, 1.136, 8.897], [1.052, 8.561, 5.853], [10.437, 6.555, 4.676], [3.134, 4.639, 9.269], [8.877, 10.515, 0.941], [3.535, 5.717, 1.534], [0.463, 2.801, 0.091], [8.82, 8.885, 3.396], [10.542, 6.524, 8.226], [2.835, 10.425, 10.173], [1.869, 3.686, 7.25], [5.93, 1.711, 5.422], [0.896, 5.543, 2.355], [5.174, 0.643, 0.725], [7.173, 1.962, 2.497]]}}, "run_times": ["melt and quench on the learned potential PET-MAD-S 1.6 (with VASP's single points, to correct its pressure), 6 runs (99 to 102 atoms): 7,175 to 9,389 s each on 4 vCPUs (AMD EPYC, Intel Xeon).", "r²SCAN+rVV10 relaxation in VASP, 6 runs (99 to 102 atoms): 405 to 2,975 s each on 16 vCPUs (AMD EPYC, Intel Xeon).", "r²SCAN response to a field in VASP, 4 runs (99 to 102 atoms): 2,500 to 3,581 s each on 16 vCPUs (AMD EPYC).", "r²SCAN+rVV10 force constants in VASP, 4 runs (99 to 102 atoms): 1,033 to 2,432 s each on 16 vCPUs (AMD EPYC).", "r²SCAN+rVV10 elastic constants in VASP, 6 runs (99 to 102 atoms): 1,447 to 4,260 s each on 16 vCPUs (AMD EPYC, Intel Xeon).", "HSE06 levels in VASP, 4 runs (99 to 102 atoms): 235 to 477 s each on 16 vCPUs (AMD EPYC, Intel Xeon).", "r²SCAN optical spectrum in VASP, 4 runs (99 to 102 atoms): 924 to 1,532 s each on 16 vCPUs (AMD EPYC)."]}